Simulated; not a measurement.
{"formula": "La6Mg4Pd13", "space_group": "Im-3m", "property": "optical response and colour of a metal", "method": {"name": "r²SCAN", "program": "dft", "known_error": "In our tests on 21 metals, its reflectance near 633 nm missed the measured one by 4 percentage points in the median, but by 19 to 28 in copper, TiN and AuAl₂, and in an earlier test by 38 in VN."}, "notes": ["The spectrum is that of independent particles, without local fields or spin–orbit coupling. The free electrons' damping isn't calculated, but taken as 0.1 eV. The transitions between bands are smeared by 0.1 eV, and their lifetimes, which would smooth peaks and dips, are left out.", "A reflectance is a flat surface's at normal incidence, and the colour is that of its mirror reflection in daylight. They and ε are means over polarisations. The film is free-standing and has that mean ε, and the sunlight is AM1.5G. The sphere is far smaller than the wavelength, and a value for a range is a mean over photon energy.", "r²SCAN misplaces the f levels of La, so the transitions from or to them are unreliable.", "The lowest plasmon is taken as the first energy at which ε₁ rises through zero with an ε₂ under 2, or under 5 if that zero is sharp. The strongest peak of energy loss can lie far higher. Over 8 eV ε₁ often grazes zero, so the plasmon can be many eV wide, and another zero could have counted. Its energy hasn't been tested against measurement."], "values": {"unscreened_plasma_energy_of_free_electrons_eV": 2.7, "lowest_plasmon_eV": 10.18, "interband_onset_eV": null, "reflectance_percent": {"450 nm": 43, "550 nm": 51, "633 nm": 51, "650 nm": 50}, "permittivity_at_633_nm": {"ε1": 2.0, "ε2": 19}, "interband_ε2": {"0.5 eV": 61, "0.75 eV": 39, "1 eV": 26, "1.25 eV": 29, "1.5 eV": 23, "2 eV": 19, "3 eV": 12, "5 eV": 7.1}, "colour_CIELAB": {"L*": 77, "a*": -3, "b*": 8, "C*": 8}, "sunlight_absorbed_by_an_opaque_piece_percent": 46, "daylight_through_a_10_nm_film_percent": 27, "absorption_of_a_small_sphere_in_water_um2_per_um3": {"400 to 700 nm": 18, "700 to 1350 nm": 6.0}, "mean_interband_ε2_from_800_to_2500_nm": 33}, "structure": {"cell": {"a": 9.845}, "sites": [["La", "12e", 0.3056, 0, 0], ["Mg", "8c", 0.25, 0.25, 0.25], ["Pd", "2a", 0, 0, 0], ["Pd", "24h", 0, 0.3345, 0.3345]], "relaxed_in": "r²SCAN", "starting_structure": "a guess, made by putting other elements into another crystal's structure, and relaxing or resizing it with learned potentials"}, "ground_state": {"method": "r²SCAN", "program": "dft", "energy_above_hull_meV_per_atom": 3, "magnetic_order": "none"}, "notes_on_the_results": {"notes": ["The mean ε₁ first rises through zero at 0.96 eV, but with an ε₂ of 29 that is too damped to count as a plasmon. The lowest zero that is sharp, or has little loss, is the plasmon at 10.18 eV.", "The mean ε₂ of the transitions between bands is already over 1 at 0.3 eV, the lowest energy that is looked at, so no onset is given. A clear window, in which it stays under 1 just above the plasmon, is looked for only where the plasmon lies under 5 eV.", "The absorption of a small sphere of it in water has no strong, clear peak between 0.5 and 5 eV, but rises to 74 μm² per μm³ by 5 eV. The sphere's plasmon needs ε₁ near −3.5 and a small ε₂."]}, "run_times": {"this_property": ["r²SCAN single point with independent-particle optics (23 atoms, 5×5×5 k-mesh, 444 bands, k·p interpolation between the k-points): 6.2 min on 4 vCPUs (Intel Xeon)."]}}